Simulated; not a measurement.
{"formula": "La2AuIn3", "space_group": "Pmm2", "property": "magnetic moments under pressure", "method": {"name": "r²SCAN, from cells of slightly less and more volume with the shape and atoms relaxed, at 0 K", "program": "dft", "known_error": "In our tests of r²SCAN on three strongly magnetic metals, the net moment's fall with pressure was within 12% of the measured one in two of them, but three times too small in YFe₂, and in 29 crystals whose d ln m/d ln V was 1 or more, another meta-GGA found no magnetic order in half, and typically differed by a factor of two in the rest."}, "notes": ["The values leave out spin–orbit coupling."], "caution": "Some of these results are doubtful; see the notes after them.", "structure": {"cell": {"a": 3.932, "b": 4.902, "c": 8.506}, "sites": [["La", "1a", 0, 0, 0], ["La", "1b", 0, 0.5, 0.4787], ["Au", "1c", 0.5, 0, 0.3192], ["In", "1c", 0.5, 0, 0.6472], ["In", "1d", 0.5, 0.5, 0.1603], ["In", "1d", 0.5, 0.5, 0.8218]], "relaxed_in": "r²SCAN", "starting_structure": "a calculated one from the Alexandria database"}, "values": {"log_moment_slope_with_log_volume": null, "hydrostatic_bulk_modulus_GPa": 57.9}, "ground_state": {"method": "r²SCAN", "program": "dft", "energy_above_hull_meV_per_atom": 25, "magnetic_order": "ferromagnetic", "kind_of_order_is_decided_in_this_method": false}, "notes_on_the_results": {"notes": ["With 2% less and more volume (steps of 0.02 in ln V), and the shape and atoms relaxed, in the same magnetic order, the pressure changes by +1.21 and −1.11 GPa, which is a bulk modulus of 57.9 GPa. Each 1% of volume changes a by 0.67%, b by 0.16% and c by 0.17%.", "The integral of the spin density's size, which is 0.08 μB per atom, changes by +1.04% when squeezed and by −3.14% when stretched. Those make no single slope, as where the spin state changes. The squeezed side alone gives a d ln m/d ln V of −0.52 and the stretched side −1.57, and neither counts as a result.", "The remaining notes are on the crystal's structure and ground state.", "The magnetic order is undecided, since a rougher run with opposed spins, which are slight within the atomic spheres, ended near or below parallel spins and wasn't followed up. DFT often gives a metal weak moments that the real one lacks, so this one's may not be real."]}, "run_times": {"this_property": ["r²SCAN relaxation in a fixed cell, 6 runs (6 atoms, 504 k-points, spin-polarised): from 29 s (1 step) to 71 s (4 steps) on 16 vCPUs (AMD EPYC), summing to 4.7 min."]}}